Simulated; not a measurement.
{"formula": "RbCuZrS3", "space_group": "Cmcm", "property": "each d shell's own U and V, and the gap and moments with them", "method": {"name": "linear response for U and V in r²SCAN, starting from the crystal as relaxed in r²SCAN", "program": "dft", "settings": {"element": "Zr"}, "run_in": "r²SCAN+U+V", "as_run": ["The DFT code calculated U and V by linear response in r²SCAN, without spin and with no atom moved, and repeated that until they were self-consistent."], "by_quantity": ["band gap: r²SCAN with its own U and V"], "in_general": "U, the repulsion within a d shell, and V, that with the ligands' p shells, come from their occupations' response to shifted levels, self-consistently in r²SCAN, on the ground state's structure and magnetic order. A U belongs to its functional and orbitals, here the 2+ ions'. Gaps missed measured ones by 0.4 eV on average in chlorides, bromides and chalcogenides, and 1 in oxides. MnF₂'s is over 3 eV too narrow. The DFT code calculates the states, their responses and each U and V. Our own scripts take means, gaps and orbitals' shares from its outputs, and the middle of any V that it gives only as a range.", "caveats": ["U and V are calculated, but the orbitals on which they act were chosen here partly for giving gaps nearer to some measured ones, perhaps including this crystal's."]}, "notes": ["The DFT code calculated U and V by linear response in r²SCAN, without spin and with no atom moved, and repeated that until they were self-consistent.", "The d shell is full on Cu, which gets no U, since a full shell barely responds."], "values": {"mean_U_by_linear_response_in_r²SCAN_in_eV": 3.06, "mean_V_to_the_ligands_by_linear_response_in_r²SCAN_in_eV": 0.42, "band_gap_by_r²SCAN+U+V_in_eV": 1.43, "band_gap_by_r²SCAN+U_with_its_own_U_and_no_V_in_eV": 1.34, "largest_moment_of_an_atom_by_r²SCAN+U+V_in_μB": 0}, "structure": {"cell": {"a": 3.767, "b": 14.742, "c": 9.83}, "sites": [["Rb", "4c", 0, 0.2571, 0.25], ["Cu", "4c", 0, 0.5345, 0.25], ["Zr", "4a", 0, 0, 0], ["S", "4c", 0, 0.9416, 0.25], ["S", "8f", 0, 0.3841, 0.553]], "relaxed_in": "r²SCAN", "starting_structure": "a calculated one from the Alexandria database"}, "notes_on_the_results": {"notes": ["U: Zr 3.06 eV. V: Zr–S 0.42 eV at 2.60 Å.", "Raising the d levels of one Zr atom drives electrons out of its shell at 0.477 per eV with the potential held, and at 0.202 once the other electrons have responded. U is roughly the difference of those two rates' reciprocals.", "Occupations of the natural d orbitals, out of 1: Zr, 2.19 electrons, 0.33, 0.31, 0.19, 0.15, 0.12 of each spin.", "Band gap: U and V give 1.43 eV, the same U alone gives 1.34 eV, and plain r²SCAN gives 0.84 eV.", "Within 0.3 eV of the k-mesh's band edges, the valence band is 58% S p and 41% Cu d, and the conduction band 81% Zr d and 6% S p. Here d is counted on the 2+ ions' orbitals."]}, "run_times": {"this_calculation": ["r²SCAN+U+V self-consistent Hubbard parameters by DFPT with ground states and bands (12 atoms, 10 k-points, 10-point q-mesh): 2.1 min on 16 vCPUs (AMD EPYC)."]}}